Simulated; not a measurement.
{"formula": "YNiSi3", "space_group": "Cmmm", "property": "relaxed structure and ground state", "method": {"name": "r²SCAN+D4", "program": "dft", "in_general": "The crystal is relaxed with density functional theory in a plane-wave PAW code, using r²SCAN+D4, with spin. That is r²SCAN, a meta-GGA functional, with the D4 correction for dispersion forces. DFT starts from a learned potential's guess (PET-MAD or PET-OMat) where that lies near the starting structure, and from the starting structure too where the guess goes far. A few collinear magnetic orders are tried wherever a moment survives, and the relaxation keeps the starting symmetry unless such an order lowers it. All this is at 0 K, for perfectly ordered crystals, without zero-point energy, spin–orbit coupling or a Hubbard U. D4 adds an attraction between pairs of atoms, whose strength goes by their elements, their numbers of neighbours and their estimated charges, and a term for triples. For many elements the pairs' strength can change abruptly with the number of neighbours, which put steps of up to 40 meV per atom in the energies of their measured crystals as we scaled the cells. Such steps turned up with Be, Na, Mg, K, Ca, Cr, Mn, Fe, Co, Ni, Rb, Sr, Tc, Ru, Pd, In, Sn, Cs, Ba, Eu, Re, Os, Tl and Pb, though seldom with some of them. Smaller ones, of up to about 7 meV per atom, also turned up with some of the other elements, most often Mo and W."}, "notes": ["The dispersion term of r²SCAN+D4 can change abruptly with an atom's number of neighbours. As we scaled measured crystals' cells, this put steps of up to 12 meV per atom in the energies of some with Ni. We didn't check this crystal or its elements' references for such a step. One could make its cell and energy wrong."], "structure": {"cell": {"a": 3.91, "b": 20.887, "c": 3.941}, "sites": [["Y", "4i", 0, 0.1688, 0], ["Ni", "4j", 0, 0.3901, 0.5], ["Si", "4i", 0, 0.4438, 0], ["Si", "4j", 0, 0.0562, 0.5], ["Si", "4j", 0, 0.2824, 0.5]], "relaxed_in": "r²SCAN+D4", "starting_structure": "a calculated one from the Materials Project", "before_relaxation": {"space_group": "Cmmm", "cell": {"a": 3.916, "b": 20.938, "c": 3.96}, "sites": [["Y", "4i", 0, 0.1688, 0], ["Ni", "4j", 0, 0.3902, 0.5], ["Si", "4i", 0, 0.4438, 0], ["Si", "4j", 0, 0.0562, 0.5], ["Si", "4j", 0, 0.2825, 0.5]]}}, "values": {"volume_Å3_per_atom": 16.09, "density_g_per_cm3": 4.79, "formation_energy_eV_per_atom": -0.73, "band_gap_eV": 0.0, "magnetic_order": "none"}, "notes_on_the_results": {"notes": ["Relaxed YNiSi₃: space group Cmmm, 10 atoms in the primitive cell, 16.09 Å³ per atom, 4.79 g/cm³", "Neighbours: Y has 10 Si at 2.96 to 3.08 Å and 4 Ni at 3.04 Å. Ni has 5 Si (3 at 2.25 and 2 at 2.27 Å) and 4 Y at 3.04 Å. Si1 has 2 Ni at 2.27 Å, 1 Si at 2.35 Å and 2 Y at 3.06 Å [4 more Si at 2.78 Å]. Si2 has 2 Ni at 2.25 Å, 1 Si at 2.35 Å and 2 Y at 3.07 Å [4 more Si at 2.78 Å]. Si3 has 1 Ni at 2.25 Å, 2 Si at 2.38 Å and 6 Y (4 at 2.96 and 2 at 3.08 Å). The shortest Y–Y distance is 3.91 Å and Ni–Ni 3.91 Å.", "Formation energy: −0.730 eV per atom, from hcp Y (space group P6_3/mmc, ferromagnetic in r²SCAN+D4, unlike the real metal; the moments lower it by about 40 meV per atom), ferromagnetic fcc Ni (space group Fm-3m) and Si (space group Fd-3m).", "Magnetism: no moments. No lower state came from starting with parallel spins.", "Band gap (r²SCAN+D4): none, so it is a metal. The density of states at the Fermi level, averaged over about 0.1 eV, is 0.24 per eV per atom."]}, "run_times": {"this_calculation": ["r²SCAN+D4 single point, 5 runs (10 atoms): from 8 s (60 k-points, spin-polarised) to 45 s (640 k-points) on 4 vCPUs (AMD EPYC), summing to 2.0 min.", "r²SCAN+D4 relaxation, 2 runs (10 atoms): 20 s (240 k-points, 5 steps) and 35 s (640 k-points, 4 steps) on 16 vCPUs (Intel Xeon).", "r²SCAN+D4 single point with band energies (10 atoms, 280 k-points, bands at 270 k-points): 13 s on 16 vCPUs (AMD EPYC).", "Together these used 26 vCPU-minutes."]}}